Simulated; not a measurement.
{"formula": "CaRhB4", "space_group": "Cmmm", "property": "Bader charges", "method": {"name": "r²SCAN, with Bader's analysis of the density", "program": "our DFT code", "known_error": "In our tests on over 100 crystals, our DFT code's and VASP's mean charges of an element differed by 0.01 e in the median, and by about 0.3 e at most, in perchlorates, where our DFT code's match a calculation with all the electrons."}, "notes": ["A Bader charge is not an oxidation state: in a salt it's usually smaller, and in an alloy it also counts how the atoms share the space.", "Our own script averages the atoms' charges, and gives any maximum of the density on a bond between two like atoms of a non-metal or metalloid to those atoms.", "Electrons between the atoms, as in an electride, count as an atom's unless the density has a maximum there."], "structure": {"cell": {"a": 7.361, "b": 9.39, "c": 3.515}, "sites": [["Ca", "4i", 0, 0.1996, 0], ["Rh", "4g", 0.3147, 0, 0], ["B", "4h", 0.1259, 0, 0.5], ["B", "4j", 0, 0.4093, 0.5], ["B", "8q", 0.2199, 0.3418, 0.5]], "relaxed_in": "r²SCAN", "starting_structure": "a calculated one from the Alexandria database"}, "values": {"mean_charges_e": {"Ca": 1.39, "Rh": -0.06, "B": -0.33}, "mean_basin_volumes_Å3": {"Ca": 10.8, "Rh": 14.6, "B": 8.8}}, "ground_state": {"method": "r²SCAN", "program": "our DFT code", "energy_above_hull_meV_per_atom": 101, "magnetic_order": "none"}, "run_times": {"this_property": ["Our DFT code, r²SCAN single point with Bader charges (12 atoms, 686 k-points): 40 s on 4 vCPUs (Intel Xeon)."]}}